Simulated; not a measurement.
{"formula": "CoZn13", "space_group": "C2/m", "property": "plasma frequency and Fermi velocity", "method": {"name": "r²SCAN", "program": "The DFT code and BoltzTraP2 26.3.1", "known_error": "In our tests on 28 metals, its plasma frequencies missed the measured ones by 13% in the median and were mostly too high, most of all in the magnets Fe and FeSn, at 1.7 and 2.6 times the measured."}, "notes": ["BoltzTraP2 interpolated the bands from 2211 irreducible k-points. The sums over the Fermi surface are at 300 K, without spin–orbit coupling. The plasma frequency is Drude's, unscreened. All electrons are taken to have one mean free path λ, which isn't calculated. Correlations that make electrons heavier are left out."], "values": {"plasma_frequency_eV": 5.02, "rms_fermi_velocity_1e5_m_per_s": 8.56, "resistivity_times_mean_free_path_1e-16_ohm_m2": 18.2, "lowest_plasma_frequency_eV": 4.9, "highest_plasma_frequency_eV": 5.12, "resistivity_times_mean_free_path_along_best_axis_1e-16_ohm_m2": 17.0, "resistivity_times_mean_free_path_along_worst_axis_1e-16_ohm_m2": 19.5}, "structure": {"cell": {"a": 10.587, "b": 7.459, "c": 4.985, "beta": 100.81}, "sites": [["Co", "2a", 0, 0, 0], ["Zn", "2c", 0, 0, 0.5], ["Zn", "4i", 0.2219, 0, 0.8695], ["Zn", "4i", 0.3867, 0, 0.5662], ["Zn", "8j", 0.0765, 0.2928, 0.8162], ["Zn", "8j", 0.1766, 0.1798, 0.2995]], "relaxed_in": "r²SCAN", "starting_structure": "a measured one from the Crystallography Open Database"}, "ground_state": {"method": "r²SCAN", "program": "dft", "energy_above_hull_meV_per_atom": 0, "magnetic_order": "none"}, "notes_on_the_results": {"notes": ["The plasma frequency is 5.12 eV along b, 5.03 at 15° from the normal to the ab plane and 4.90 at 15° from a, with a root mean square of 5.02.", "The resistivity times λ is 17.0 × 10⁻¹⁶ Ω m² at 3° from c, 18.2 along b and 19.5 at 3° from the normal to the bc plane, with a harmonic mean of 18.2."]}, "run_times": {"this_property": ["r²SCAN single point with band energies, 7 runs (14 atoms, 252 k-points): from 16 s (bands at 129 k-points) to 82 s (bands at 2,211 k-points) on 16 vCPUs (AMD EPYC), summing to 3.5 min.", "BoltzTraP2, band interpolation and Boltzmann transport, 4 runs (14 atoms, 5 bands): from 9 s (129 irreducible k-points) to 37 s (2,211 irreducible k-points) on 4 vCPUs (AMD EPYC), summing to 67 s.", "Together these used 60 vCPU-minutes."]}}